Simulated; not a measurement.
{"formula": "CaNbF6", "space_group": "C2/m", "property": "Bader charges", "method": {"name": "r²SCAN, with Bader's analysis of the density", "program": "our DFT code", "known_error": "In our tests on over 100 crystals, our DFT code's and VASP's mean charges of an element differed by 0.01 e in the median, and by about 0.3 e at most, in perchlorates, where our DFT code's match a calculation with all the electrons."}, "notes": ["A Bader charge is not an oxidation state: in a salt it's usually smaller, and in an alloy it also counts how the atoms share the space.", "Our own script averages the atoms' charges, and gives any maximum of the density on a bond between two like atoms of a non-metal or metalloid to those atoms.", "The remaining notes are on the crystal's structure and ground state.", "r²SCAN can choose the wrong magnetic order, or give one to a crystal that really has none."], "caution": "The crystal's structure or ground state is in some doubt; see the notes after the results.", "structure": {"cell": {"a": 10.017, "b": 6.092, "c": 5.872, "beta": 122.55}, "sites": [["Ca", "2a", 0, 0, 0], ["Nb", "2d", 0, 0.5, 0.5], ["F", "4i", 0.2665, 0, 0.2531], ["F", "8j", 0.0006, 0.2624, 0.7312]], "relaxed_in": "r²SCAN", "starting_structure": "a calculated one, made by putting other elements into a structure from the Materials Project or the Crystallography Open Database and relaxing it with the learned potential PET-OMat"}, "values": {"mean_charges_e": {"Ca": 1.72, "Nb": 2.76, "F": -0.75}, "mean_basin_volumes_Å3": {"Ca": 12.0, "Nb": 10.6, "F": 17.4}}, "ground_state": {"method": "r²SCAN", "program": "our DFT code", "energy_above_hull_meV_per_atom": 28, "magnetic_order": "ferromagnetic", "kind_of_order_is_decided_in_this_method": false}, "notes_on_the_results": {"notes": ["The basins leave out 16% of the cell, where the density is under 0.001 electrons per bohr³.", "The remaining notes are on the crystal's structure and ground state.", "The crystal's structure is within 0.1 Å of space group R-3m.", "The crystal's relaxation began in space group Fm-3m with 8 atoms in the primitive cell, and didn't keep that symmetry.", "The magnetic order is undecided, since the lowest states are too close to rank with confidence.", "The gap depends on the order: in r²SCAN and on the same k-points, another state, with opposed spins and no net moment, has a gap that is 0.07 eV wider.", "Without a U, the gap in r²SCAN of a compound with moments on an open d shell can be several times too narrow."]}, "run_times": {"this_property": ["Our DFT code, r²SCAN single point with Bader charges (32 atoms, 72 k-points, spin-polarised): 48 s on 16 vCPUs (AMD EPYC)."]}}